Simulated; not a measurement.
{"formula": "LiLa2HO3", "space_group": "Immm", "property": "infrared spectrum", "method": {"name": "r²SCAN, from the harmonic vibrations at Γ and the Born charges", "program": "dft", "known_error": "In our tests of r²SCAN on 200 measured infrared and Raman lines of 41 crystals, half of the frequencies were within 1.6% and nine in ten within 7%, soft ones worst, but no intensity was compared with a measurement."}, "notes": ["By symmetry, the optical modes are 2Ag + 2B2g + 2B3g, seen in Raman spectra alone; and 4B1u + 4B2u + 4B3u, seen in infrared spectra alone.", "Only a few kinds of bond are examined in naming a mode's motion, so it may also stretch others.", "The lines are at their harmonic, transverse frequencies. Stability away from Γ wasn't calculated. Intensities are areas, averaged over directions and for a mole of the formula as it's written. A relative one has the largest as 100, and is null where symmetry forbids the line. Brackets give the direction of the field that is absorbed. Only the main shares of the kinetic energy are given.", "The remaining notes are on the crystal's structure and ground state.", "The gap in r²SCAN is typically 20 to 30% too narrow, by our tests."], "caution": "Some of these results are doubtful; see the notes after them.", "structure": {"cell": {"a": 3.569, "b": 3.77, "c": 12.906}, "sites": [["Li", "2a", 0, 0, 0], ["La", "4i", 0, 0, 0.3636], ["O", "2d", 0.5, 0, 0.5], ["O", "4i", 0, 0, 0.1768], ["H", "2b", 0, 0.5, 0.5]], "relaxed_in": "r²SCAN", "starting_structure": "a calculated one from the Materials Project"}, "values": {"infrared_active_lines": 12, "strongest_line_cm-1": 180, "its_intensity_km_per_mol": 1345, "total_intensity_km_per_mol": 7983, "highest_polar_longitudinal_frequency_cm-1": 1365, "lines": [{"frequency_cm-1": 94, "symmetry": "B2g", "relative_intensity": null, "raman_active": true, "kinetic_energy": "La 99%"}, {"frequency_cm-1": 99, "symmetry": "B3g", "relative_intensity": null, "raman_active": true, "kinetic_energy": "La 99%"}, {"frequency_cm-1": 155, "symmetry": "B3u (∥ a)", "relative_intensity": 75, "raman_active": false, "kinetic_energy": "O 88%"}, {"frequency_cm-1": 180, "symmetry": "B1u (∥ c)", "relative_intensity": 100, "raman_active": false, "kinetic_energy": "Li 57%, O 41%"}, {"frequency_cm-1": 183, "symmetry": "B2u (∥ b)", "relative_intensity": 89, "raman_active": false, "kinetic_energy": "O 84%"}, {"frequency_cm-1": 225, "symmetry": "Ag", "relative_intensity": null, "raman_active": true, "kinetic_energy": "La 97%"}, {"frequency_cm-1": 232, "symmetry": "B2g", "relative_intensity": null, "raman_active": true, "kinetic_energy": "O 99%"}, {"frequency_cm-1": 260, "symmetry": "B1u (∥ c)", "relative_intensity": 61, "raman_active": false, "kinetic_energy": "O 52%, Li 34%"}, {"frequency_cm-1": 268, "symmetry": "B3g", "relative_intensity": null, "raman_active": true, "kinetic_energy": "O 99%"}, {"frequency_cm-1": 287, "symmetry": "B3u (∥ a)", "relative_intensity": 41, "raman_active": false, "kinetic_energy": "O 85%"}, {"frequency_cm-1": 330, "symmetry": "B2u (∥ b)", "relative_intensity": 2, "raman_active": false, "kinetic_energy": "O 76%, Li 19%"}, {"frequency_cm-1": 390, "symmetry": "Ag", "relative_intensity": null, "raman_active": true, "kinetic_energy": "O 97%"}, {"frequency_cm-1": 418, "symmetry": "B1u (∥ c)", "relative_intensity": 17, "raman_active": false, "kinetic_energy": "O 80%"}, {"frequency_cm-1": 472, "symmetry": "B3u (∥ a)", "relative_intensity": 24, "raman_active": false, "kinetic_energy": "Li 86%"}, {"frequency_cm-1": 657, "symmetry": "B2u (∥ b)", "relative_intensity": 24, "raman_active": false, "kinetic_energy": "Li 78%, O 22%", "motion": "stretches Li–O"}, {"frequency_cm-1": 830, "symmetry": "B1u (∥ c)", "relative_intensity": 68, "raman_active": false, "kinetic_energy": "H 85%"}, {"frequency_cm-1": 976, "symmetry": "B2u (∥ b)", "relative_intensity": 69, "raman_active": false, "kinetic_energy": "H 96%"}, {"frequency_cm-1": 1348, "symmetry": "B3u (∥ a)", "relative_intensity": 24, "raman_active": false, "kinetic_energy": "H 96%", "motion": "stretches Li–H"}]}, "ground_state": {"method": "r²SCAN", "program": "dft", "energy_above_hull_meV_per_atom": 0, "magnetic_order": "none"}, "notes_on_the_results": {"notes": ["The second strongest line, at 183 cm⁻¹, is 89% as strong as the strongest, so a small error could make them change places.", "The Born charges, as means over directions and each element's atoms, are 0.92 for Li, 4.09 for La, −2.72 for O and −0.95 for H. A line's dipole needn't follow from the mean Born charges, since their principal values run from −3.25 to −1.84 for O and from −1.17 to −0.61 for H."]}, "run_times": {"this_property": ["r²SCAN DFPT Γ-point phonons, permittivity and Born charges with their ground state (7 atoms, 100 k-points, further k-points of its own for the field's response): 30 s on 4 vCPUs (AMD EPYC)."]}}